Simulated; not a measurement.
{"material": "amorphous Si₇₇B₂₃ oxynitride with 23% N", "nominal_atomic_percent": {"B": 8.55, "N": 14.45, "O": 48.38, "Si": 28.62}, "how_its_cells_were_made": "The learned potential PET-MAD-S 1.6 cooled 6 melts of about 100 atoms (starting temperature 4200 to 4500 K) at 120 K/ps, with its pressure corrected to DFT's, to 45% of their starting temperature, and then to 300 K in a few ps. VASP, in r²SCAN+rVV10 without spin, then relaxed each glass's atoms and volume at 0 K. Springs kept the hot anions from pairing. So fast a quench leaves more disorder than a real glass has, and the composition may really crystallise or unmix.", "caution": "Some of these results are doubtful; see the notes after them.", "cell": "Number 5 of 6. One cell's values scatter about the glass's.", "atoms_in_the_cell": {"B": 8, "N": 14, "O": 49, "Si": 29}, "structure": {"method": "A learned potential's quench, last relaxed in r²SCAN+rVV10 by our DFT code.", "cubic_cell_side_angstrom": 11.062, "positions_angstrom": {"B": [[7.38, 4.24, 6.84], [8.38, 2.72, 5.5], [2.8, 8.72, 7.89], [0.61, 5.31, 9.26], [4.06, 0.01, 8.26], [0.62, 8.2, 6.66], [4.41, 5.77, 1.02], [5.19, 1.52, 1.91]], "N": [[3.79, 0.88, 9.27], [5.83, 9.53, 5.43], [10.93, 7.98, 5.4], [7.84, 10.46, 7.37], [1.91, 5.45, 9.33], [4.45, 6.77, 5.84], [0.62, 7.18, 2.51], [9.25, 1.64, 5.76], [10.43, 7.61, 10.55], [3.86, 5.84, 10.74], [10.34, 5.19, 9.17], [1.89, 7.51, 0.44], [6.29, 6.89, 4.17], [2.06, 8.14, 6.71]], "O": [[0.77, 9.87, 9.92], [7.26, 7.44, 1.62], [3.26, 3.14, 10.78], [3.39, 0.01, 5.45], [1.9, 6.41, 4.64], [3.63, 8.44, 4.27], [3.6, 6.11, 2.1], [10.96, 8.4, 7.84], [8.28, 2.46, 0.47], [10.56, 0.35, 7.27], [6.66, 5.33, 6.5], [6.23, 8.15, 7.72], [9.52, 2.52, 9.27], [6.18, 0.98, 1.14], [5.73, 5.41, 1.2], [10.49, 5.58, 4.46], [6.97, 9.33, 9.79], [3.03, 7.94, 9.0], [5.2, 4.19, 4.72], [1.66, 2.55, 2.06], [1.15, 1.62, 5.66], [7.55, 0.74, 9.84], [1.89, 0.43, 3.41], [8.4, 7.19, 8.91], [1.4, 4.96, 1.31], [5.15, 0.18, 7.37], [9.39, 9.92, 9.41], [11.02, 9.55, 1.27], [8.34, 5.68, 11.06], [3.94, 1.0, 1.85], [7.26, 3.0, 6.27], [4.11, 3.74, 8.65], [8.37, 4.41, 7.77], [3.27, 9.96, 7.87], [10.9, 3.23, 0.2], [10.29, 0.73, 0.08], [10.85, 3.24, 7.24], [10.43, 3.76, 2.62], [1.76, 0.3, 0.73], [3.31, 2.43, 4.46], [8.36, 5.53, 2.91], [8.17, 8.1, 6.11], [5.46, 2.56, 2.77], [5.83, 2.65, 10.25], [5.59, 1.32, 5.01], [8.85, 8.0, 3.64], [6.2, 6.94, 10.25], [9.36, 10.16, 5.15], [8.71, 3.68, 4.61]], "Si": [[6.93, 1.72, 10.97], [4.98, 11.06, 5.78], [6.91, 7.85, 9.15], [4.3, 2.36, 9.65], [7.0, 9.11, 6.65], [2.01, 6.39, 1.76], [9.74, 3.78, 8.31], [4.91, 2.65, 4.3], [9.73, 2.21, 10.84], [9.5, 4.62, 3.61], [0.59, 3.61, 1.58], [2.93, 7.4, 5.41], [9.14, 0.06, 6.44], [5.15, 8.06, 4.79], [0.4, 6.84, 4.2], [7.66, 6.98, 3.14], [7.91, 10.45, 9.1], [0.42, 10.71, 0.21], [2.41, 1.11, 4.78], [9.34, 6.41, 9.99], [0.32, 8.0, 0.96], [3.31, 4.48, 9.86], [5.62, 5.65, 5.29], [2.67, 6.91, 10.14], [6.9, 6.31, 0.51], [9.34, 8.54, 5.09], [2.34, 1.09, 1.99], [10.84, 1.78, 6.47], [10.64, 8.92, 9.34]]}}, "density": {"method": "The volume that VASP's r²SCAN+rVV10 gave after the learned potential's quench.", "known_error": "It was 4% from the measured density (root mean square) in 45 oxide glasses and dense films.", "g_per_cm3": 2.31}, "thermal_conductivity": {"method": "Calculated by the harmonic theory of Allen and Feldman, in r²SCAN+rVV10 without spin, by our plane-wave PAW DFT code. That relaxed the cell's atoms again at its volume, to 0.003 eV/Å, and found its force constants by perturbation theory, at 500 eV and Γ. They were interpolated to 4×4×4 wavevectors, with the long-ranged forces of the Born charges. A mode's diffusivity sums its couplings to the others by the heat flux, and we gave that sum's delta function a Gaussian's standard deviation of 1.7 meV, which is four spacings of the lower half of the modes. The modes have Bose–Einstein statistics, and the structure is frozen at every temperature. Anharmonicity, the long free paths of sound waves, any electrons' heat and a film's interfaces are left out.", "known_error": "It usually reads low, and it failed its check on films. For about 55 bulk oxide glasses at room temperature, it gave a median 0.8 of the measured value, and 0.65 to 1.1 for eight in ten. About a quarter of those were measured as diffusivities, which we multiplied by our own heat capacities. For 19 oxide and nitride films the median was 0.8 too, but that range was 0.5 to 1.6, and it predicted the changes between one laboratory's films no better than assuming none. In–Zn and In–Ga–Zn oxides read 0.45 to 0.75, and no oxide of Hf or Zr could be checked. Other temperatures are nearly unchecked, and the cold values can be much lower still, as Si₃N₄'s was at 100 K.", "at_300_k_w_per_m_k": 0.897, "along_x_y_and_z_at_300_k_w_per_m_k": [0.998, 0.904, 0.788], "by_temperature_w_per_m_k": {"100 K": 0.408, "150 K": 0.588, "200 K": 0.721, "250 K": 0.821, "300 K": 0.897, "400 K": 1.0, "500 K": 1.07, "600 K": 1.12}}, "dielectric_response": {"method": "Perturbation theory in r²SCAN+rVV10 by our DFT code, on a shifted 2×2×2 mesh, with the ions' part from the harmonic modes at Γ. One soft mode can dominate that part in a cell.", "known_error": "These weren't themselves checked against measurements. In 356 oxide cells both constants were a median 2% above those of a method in VASP, whose static constant erred by about 25% against measured oxides. That one was 1.6 to 1.8 times too high for five of nine films with much La or Zr, and only 0.4 to 0.6 of the four highest measured constants, those of Nb₂O₅, SrTa₂O₆, LaLuO₃ and a bismuth borate.", "electronic_dielectric_constant": 2.48, "static_dielectric_constant": 4.4, "mean_born_charges_e": {"B": 2.21, "N": -1.98, "O": -1.67, "Si": 3.16}}, "notes_on_the_results": {"caution": ["In this cell, as last relaxed in r²SCAN+rVV10 by our DFT code, boron has only two neighbours within 2 Å at 1 of 8 sites. The learned potential's fast quench often leaves such atoms, which a real glass needn't have. In r²SCAN+rVV10, cells with them typically have a harmonic mode at 1,800 to 2,100 cm⁻¹, which cells without them lack."]}, "run_times": ["r²SCAN+rVV10 relaxation, perturbation theory with a field and Allen–Feldman sums in our DFT code (100 atoms): 374 s on 16 vCPUs (AMD EPYC)."]}